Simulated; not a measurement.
{"formula": "RbCaSb", "space_group": "P4/nmm", "property": "spin–orbit splittings at the band edges", "method": {"name": "r²SCAN with spin–orbit coupling", "program": "dft", "known_error": "In our tests on 11 semiconductors with no atom heavier than tellurium, r²SCAN's split-off energies were typically 5% under the measured ones (in Carrier and Wei, arXiv:cond-mat/0403409), while its gaps are usually too narrow, and its spin splittings have had only one test against measurement (Sakano et al., arXiv:1205.3005)."}, "notes": ["The bands, and so the gap, were made self-consistent with spin–orbit coupling, with no atom moved.", "The crystal has an inversion, which with time reversal keeps every level twofold, so no band's spins are split.", "Coordinates of k are in the reciprocal axes of the conventional cell.", "The remaining notes are on the crystal's structure and ground state.", "The gap in r²SCAN+rVV10 is typically 20 to 30% too narrow, by our tests."], "structure": {"origin_choice": 2, "cell": {"a": 5.354, "c": 8.433}, "sites": [["Rb", "2c", 0.25, 0.25, 0.365], ["Ca", "2a", 0.75, 0.25, 0], ["Sb", "2c", 0.25, 0.25, 0.803]], "relaxed_in": "r²SCAN+rVV10", "starting_structure": "a calculated one from the Materials Project"}, "values": {"r²SCAN_gap_without_the_coupling_eV": 2.1, "r²SCAN_gap_with_the_coupling_eV": 2.04, "valence_top_at": "near k = (0.23, 0.23, 0)", "conduction_bottom_at": "M", "valence_spin_splitting_meV": 0, "valence_spin_splitting_coefficient_α_eV_Å": 0, "conduction_spin_splitting_meV": 0, "conduction_spin_splitting_coefficient_α_eV_Å": 0}, "ground_state": {"method": "r²SCAN+rVV10", "program": "dft", "energy_above_hull_meV_per_atom": 0, "magnetic_order": "none"}, "notes_on_the_results": {"notes": ["Without the coupling, neither edge is a threefold level that lies clear of the other bands, so no split-off energy is given."]}, "run_times": {"this_property": ["r²SCAN single point, 2 runs (6 atoms): 6 s (36 k-points) and 8 s (150 k-points) on 4 vCPUs (AMD EPYC).", "r²SCAN single point with band energies, 3 runs (6 atoms, 36 k-points): from 6 s (bands at 17 k-points) to 11 s (bands at 47 k-points) on 4 vCPUs (AMD EPYC), summing to 23 s.", "r²SCAN+SOC single point with band energies (6 atoms, 36 k-points, with a search for the band edges over many further k-points): 8 s on 16 vCPUs (AMD EPYC).", "Together these used 4.6 vCPU-minutes."]}}